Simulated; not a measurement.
{"formula": "K3Tb2BiTe6", "space_group": "C2/m", "property": "relaxed structure and formation energy", "method": {"name": "r²SCAN+rVV10", "program": "Our DFT code, and our DFT code for spin–orbit coupling"}, "notes": ["A learned potential took the relaxation's first steps, and DFT finished it. No distortion of lower symmetry was looked for, except any that an order of spins or orbitals brings, so the crystal may be unstable against one.", "The values with spin–orbit coupling rest on a further run, with no atom moved. All the others leave it out. In our tests on four compounds of Pb, formation energies lay 0.12 eV per atom below measured enthalpies on average without the coupling, and 0.03 below with it.", "The hull is built from a list of measured and predicted phases of these elements, in the same method. Most of those were relaxed by a learned potential and then loosely by DFT, which in a few left the potential's cell as it was.", "A label such as K1 counts that element's sites, in the structure's order.", "Our list of phases has no other structure of this formula, so none was compared.", "Tb is calculated as trivalent, with its 4f electrons held in the core, so their moment and levels are left out. Its PAW file is pslibrary's, regenerated with an added f projector that was set by agreement with VASP.", "Without spin–orbit coupling, the gap in r²SCAN+rVV10 of a compound of Pb, Bi or Po can be far wider than the real one, as it is in PbTe and Bi₂Te₃.", "With spin–orbit coupling a gap in r²SCAN+rVV10 is usually too narrow, so it needn't be nearer the real one than the gap without."], "values": {"formation_energy_eV_per_atom": -1.346, "energy_above_hull_meV_per_atom": 4, "band_gap_eV": 2.26, "gap_is_direct": false, "least_direct_gap_eV": 2.56, "density_g_per_cm3": 5.49, "volume_Å3_per_atom": 35.54, "magnetic_order_without_4f_moments": "none", "formation_energy_with_spin_orbit_eV_per_atom": -1.317, "band_gap_with_spin_orbit_eV": 1.55, "least_direct_gap_with_spin_orbit_eV": 1.59, "dimensions_of_bonding": 3, "is_polar": false, "nearest_neighbours_Å": {"Tb–Te": 3.11, "Bi–Te": 3.14, "K–Te": 3.47}, "neighbours": {"K1": "6 Te (2 at 3.47 and 4 at 3.50 Å) [KTe₆ octahedron, angles 80 to 100°]", "K2": "6 Te (2 at 3.48, 2 at 3.49 and 2 at 3.50 Å) [KTe₆ octahedron, angles 80 to 101°]", "Tb": "6 Te at 3.11 Å [TbTe₆ octahedron]", "Bi": "6 Te at 3.14 Å [BiTe₆ octahedron]", "Te1": "2 Tb at 3.11 Å, 1 Bi at 3.14 Å and 3 K (1 at 3.47 and 2 at 3.49 Å)", "Te2": "2 Tb at 3.11 Å, 1 Bi at 3.14 Å and 3 K (1 at 3.48 and 2 at 3.50 Å)"}, "lowest_mixture_of_other_formulas": [{"formula": "KTbTe2", "space_group": "R-3m", "share_of_atoms": 0.667, "formation_energy_eV_per_atom": -1.659, "structure_is_by_analogy": true}, {"formula": "KBiTe2", "space_group": "R-3m", "share_of_atoms": 0.333, "formation_energy_eV_per_atom": -0.729, "structure_is_by_analogy": true}], "energy_above_that_mixture_meV_per_atom": 4}, "structure": {"cell": {"a": 7.798, "b": 13.504, "c": 8.506, "beta": 107.79}, "sites": [["K", "2a", 0, 0, 0], ["K", "4g", 0, 0.3352, 0], ["Tb", "4h", 0, 0.1669, 0.5], ["Bi", "2d", 0, 0.5, 0.5], ["Te", "4i", 0.2335, 0, 0.7122], ["Te", "8j", 0.2396, 0.3315, 0.7131]], "relaxed_in": "r²SCAN+rVV10", "before_relaxation": {"source": "a calculated one from the Alexandria database", "space_group": "C2/m", "cell": {"a": 7.875, "b": 13.641, "c": 8.658, "beta": 107.65}, "sites": [["K", "2a", 0, 0, 0], ["K", "4g", 0, 0.3355, 0], ["Tb", "4h", 0, 0.167, 0.5], ["Bi", "2d", 0, 0.5, 0.5], ["Te", "4i", 0.232, 0, 0.7089], ["Te", "8j", 0.2388, 0.3313, 0.7098]]}}, "notes_on_the_results": {"notes": ["Through its 6 Te, Tb shares edges with 3 Tb and 3 Bi. Through its 6 Te, Bi shares edges with 6 Tb. That count leaves out K.", "The formation energy is relative to bcc K, hcp Tb (with weak ferromagnetic 5d moments in r²SCAN+rVV10; another order or stacking of that metal may lie slightly lower), rhombohedral Bi and trigonal Te.", "Formation energies here have false steps from one lanthanide to the next. The energy above the hull mostly cancels these steps. These calculations overstate the lanthanides' contraction. In our r²SCAN tests against measured cells, insulators' volumes were typically 2% too large with Pr or Nd and 1 to 2% too small with Dy to Tm, against 0.5% too large with Y, La or Lu.", "No moments survive from a start with parallel spins.", "The band gap is indirect, from a point near k = (0.09, 0, −0.04) to the zone-boundary point k = (0, 1, 0). The least direct gap lies at a point near k = (0.02, 0.41, −0.03). Here k is in the reciprocal axes of the conventional cell.", "The earlier builds can't add it with PAW files that hold 4f electrons in the core. The two runs' gaps are 1.54 eV with the coupling and 2.25 eV without it, and the gap that is given adds that change to the ground state's own."], "on_the_method": {"known_error": "On compounds with a large volume per atom in our tests, it missed measured formation enthalpies by 0.06 eV per atom and volumes by 1.7% on average. Its competing phases and elements may have used any of our builds. Put on one zero, their energies agreed within 0.13 meV per atom in nine of ten, but about one magnetic run in fifty ended in another state."}}, "run_times": {"relaxation_and_ground_state": ["The learned potential PET-OMat, first guess at the structure, which DFT may not use (12 atoms): 8 s on 4 vCPUs (Intel Xeon).", "Our DFT code, r²SCAN+rVV10 single point (12 atoms, 3×3×3 k-mesh, spin-polarised): 34 s on 4 vCPUs (Intel Xeon).", "Our DFT code, r²SCAN+rVV10 relaxation, 2 runs (12 atoms): 9 s (100 k-points, 2 steps) and 13 s (3×3×3 k-mesh, 6 steps) on 16 vCPUs.", "Our DFT code, r²SCAN+rVV10 single point with band energies, 3 runs (12 atoms, 3×3×3 k-mesh): from 6 s (bands at 41 k-points) to 17 s (bands at 81 k-points) on 16 vCPUs, summing to 39 s.", "Our DFT code, r²SCAN+rVV10 single point with band energies (12 atoms, 18 k-points, bands at 13 k-points): 78 s on 4 vCPUs (Intel Xeon).", "Our DFT code, r²SCAN+rVV10+SOC single point with band energies (12 atoms, 18 k-points, bands at 13 k-points, with a search for the band edges over many further k-points): 3.3 min on 4 vCPUs (Intel Xeon).", "Together these used 38 vCPU-minutes."]}}